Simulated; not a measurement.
{"formula": "BaAg2SnSe2S2", "space_group": "C2", "property": "band gap under pressure", "method": {"name": "r²SCAN+rVV10, from cells of slightly less and more volume with the shape and atoms relaxed, at 0 K", "program": "dft", "known_error": "In our tests of r²SCAN on nine mostly stiff crystals without moments, the gap's dE/d ln V was on average 1.0 eV from the measured one and its dE/dP 7 meV per GPa, though a soft crystal's error per GPa can be many times that."}, "notes": ["The slopes leave out spin–orbit coupling, which can change them.", "The remaining notes are on the crystal's structure and ground state.", "r²SCAN+rVV10 puts Cu's and Ag's filled d levels too high, so such a compound's gap is typically 0.6 to 1.1 eV too narrow, and can close."], "structure": {"cell": {"a": 10.948, "b": 6.992, "c": 7.302, "beta": 131.35}, "sites": [["Ag", "4c", 0.1836, 0, 0.6673], ["Ba", "2a", 0, 0.9824, 0], ["Sn", "2b", 0, 0.5044, 0.5], ["Se", "4c", 0.17, 0.2899, 0.8713], ["S", "4c", 0.173, 0.6984, 0.4808]], "relaxed_in": "r²SCAN+rVV10", "starting_structure": "a calculated one from the Open Quantum Materials Database"}, "values": {"gap_slope_with_pressure_meV_per_GPa": -59.6, "gap_slope_with_log_volume_eV": 2.19, "least_direct_gap_slope_with_log_volume_eV": 1.88, "hydrostatic_bulk_modulus_GPa": 36.7}, "ground_state": {"method": "r²SCAN+rVV10", "program": "dft", "energy_above_hull_meV_per_atom": 5, "band_gap_eV": 0.55, "band_gap_with_spin_orbit_eV": 0.55, "magnetic_order": "none"}, "notes_on_the_results": {"notes": ["With 2% less and more volume (steps of 0.02 in ln V), and the shape and atoms relaxed, the pressure changes by +0.78 and −0.69 GPa, which is a bulk modulus of 36.7 GPa. Each 1% of volume changes a by 0.47%, b by 0.04% and c by 0.47%, and the angles too.", "The r²SCAN+rVV10 gap changes by −42 meV when squeezed and by +46 meV when stretched, so dE/d ln V is 2.19 eV and dE/dP is −59.6 meV per GPa.", "The least direct gap changes by −35 meV when squeezed and by +41 meV when stretched, so its dE/d ln V is 1.88 eV and its dE/dP is −51.3 meV per GPa."]}, "run_times": {"this_property": ["r²SCAN+rVV10 relaxation in a fixed cell, 9 runs (8 atoms, 192 k-points): from 10 s (4 steps) to 45 s (6 steps) on 16 vCPUs, summing to 3.2 min.", "r²SCAN+rVV10 single point with band energies, 2 runs (8 atoms, 108 k-points, bands at 51 k-points): 26 s each on 4 vCPUs (Intel Xeon).", "r²SCAN+rVV10 single point with band energies (8 atoms, 108 k-points, bands at 51 k-points): 12 s on 16 vCPUs (Intel Xeon).", "Together these used 58 vCPU-minutes."]}}